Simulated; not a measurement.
{"formula": "Fe6RhPd12", "space_group": "R-3", "property": "electric field gradients and quadrupole couplings", "method": {"name": "r²SCAN", "program": "our DFT code", "known_error": "In our tests on 74 crystals, none a known magnet or with a U, 83 quadrupole couplings lay typically 10% from the measured ones, but small ones can be far off, and in four salts with nearly degenerate d orbitals Fe's Mössbauer splittings were mostly 1.6 to 3 times too large."}, "notes": ["The gradients are for atoms at rest. Vzz is the tensor's principal value of largest size. A coupling is the size of eQVzz/h, for the isotope's tabulated quadrupole moment Q (Stone, IAEA, INDC(NDS)-0833, 2021). A site's number counts its element's sites in the structure's order.", "The gradients are those of the magnetic state, whose order, uneven filling of the orbitals or slight distortion can give a site a gradient or an asymmetry that the structure's symmetry forbids. Where it makes a site's atoms differ, the largest is given. An NQR line leaves out the hyperfine field of that order, which would split it.", "The remaining notes are on the crystal's structure and ground state.", "r²SCAN puts the magnetic metals Cr, Fe and Co too low in energy beside many of their compounds, so one that has been made can seem unstable, most of all where that element is among its competing phases.", "r²SCAN can give a metal moments that are too large, or that the real one lacks, and can choose the wrong order."], "caution": "Some of these results are doubtful; see the notes after them.", "values": {"sites": {"Fe": {"Vzz_1e21_V_per_m2": 2.15, "asymmetry": 0.97}, "Rh": {"Vzz_1e21_V_per_m2": -1.92, "asymmetry": 0.0}, "Pd1": {"Vzz_1e21_V_per_m2": 3.17, "asymmetry": 0.75, "Vzz_axis": "at 57° to its shortest bond (to Fe)", "isotope": "105Pd", "quadrupole_coupling_size_MHz": 50.6, "highest_NQR_line_MHz": 13.9}, "Pd2": {"Vzz_1e21_V_per_m2": 3.0, "asymmetry": 0.27, "Vzz_axis": "at 39° to its shortest bond (to Fe)", "isotope": "105Pd", "quadrupole_coupling_size_MHz": 47.9, "highest_NQR_line_MHz": 14.2}}}, "structure": {"cell": {"a": 11.871, "c": 6.628}, "sites": [["Fe", "18f", 0.0291, 0.2777, 0.3376], ["Rh", "3a", 0, 0, 0], ["Pd", "18f", 0.0083, 0.1403, 0.6633], ["Pd", "18f", 0.0669, 0.5582, 0.6721]], "relaxed_in": "r²SCAN", "starting_structure": "a calculated one from the Alexandria database"}, "ground_state": {"method": "r²SCAN", "program": "our DFT code", "energy_above_hull_meV_per_atom": 66, "magnetic_order": "ferromagnetic"}, "notes_on_the_results": {"notes": ["By Löwdin's projections, Pd1's d orbitals hold 9.34 electrons, and dxy + dx²−y² − (dxz + dyz)/2 − dz² is +0.01, with z along the axis of Vzz; Pd2's d orbitals hold 9.34 electrons, and dxy + dx²−y² − (dxz + dyz)/2 − dz² is −0.01, with z along the axis of Vzz. These counts move charge from anions to cations, so they compare only between sites with like neighbours, and to about 0.03 electron. A positive imbalance makes Vzz more positive, but uneven p orbitals, which aren't counted, often outweigh it.", "The gradient at Pd1 and Pd2 is what is left of large parts that cancel. In our repeats of gradients over 0.3 × 10²¹ V/m² that passed our other checks, our DFT code's and VASP's sizes differed by over a quarter at 3 of 36 sites of Pd and 12 of 55 of Pt.", "At Fe and Rh, a coarser mesh of k-points may change the gradient by up to a quarter, or by 0.04 × 10²¹ V/m² where it is small.", "Where the asymmetry is near 1, Vzz's sign and axis say little.", "The remaining notes are on the crystal's structure and ground state.", "The ground state leaves out spin–orbit coupling, which is strong on Rh, and can change or remove the moments, and with them the order and any gap."]}, "run_times": {"this_property": ["Our DFT code, r²SCAN single point with electric field gradients, 2 runs (19 atoms, spin-polarised): 1.7 min (392 k-points) and 4.2 min (864 k-points) on 16 vCPUs (Intel Xeon).", "Our DFT code, r²SCAN single point (19 atoms, 392 k-points, spin-polarised): 3.0 min on 16 vCPUs (Intel Xeon).", "Together these used 2.4 vCPU-hours."]}}